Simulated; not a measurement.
{"what": "The least recoil energy that knocks SiH off a surface, as in sputtering and in the ion step of plasma atomic layer etching", "surface": "bare Si(100), with buckled dimers (p(2×2)), then modified (added H: 4 in the cell, or 3.4 per nm²)", "kick": "It's given to the group SiH, led by its Si, along the outward normal.", "series": "Other records change the material, its ending, the modifier, its coverage, the kicked atoms or the angle.", "method": "Born–Oppenheimer molecular dynamics in plane-wave PAW DFT, with r²SCAN in VASP, a cutoff of 400 eV and no dipole correction. It has a shifted 2×2 mesh, Gaussian smearing of 0.08 eV, whose free energy it follows, and the PAW files H and Si.", "search": "The kicked atoms are given one common velocity, and the rest start still, at 0 K. Velocity Verlet moves them on VASP's forces, with no thermostat and a time step that keeps each move under about 0.1 Å. As bonds stretch, the electrons are solved again from spin-polarised starts, and a lower state is taken. A trial near the threshold then goes back to about where that state became the lower. The energy that it still gains is added to the outward motion of the kicked atoms and their ligands. A trial ends once the leading atom has turned back, or has come clear, with whatever it carries, by 2.5 Å more than the covalent radii's sum and at least 4 Å, or by 0.8 Å less once it's over the whole slab and pulled by under 0.2 eV/Å. One that does neither in 1.6 ps or 700 steps, or that nears the slab's next image, counts as not leaving. One that is clear counts as leaving if it has energy to spare. That is its kinetic energy along the normal, less the binding that remains and the numerical drift of the total energy, of which a hot molecule, or one with atoms that weren't kicked, is charged only its rise's share. The binding comes from the slab and the fragment calculated apart, each neutral and as it stands. Kicks are tried until one that takes it off and one that doesn't lie within 6%. That assumes that a stronger kick never does less, which can fail where the atom runs into others or can take them with it. Where that seemed likely, a weaker kick was tried too.", "limits": "This is one site and one direction, and counts only the first flight. What leaves is taken to be neutral, and the electrons stay in their lowest state that was found. Their total spin is free to change, which a real flight may be too quick for, and would then cost more. There are no vibrations, which would spread the threshold, and no spin–orbit coupling, which would lower it for a heavy open-shell atom. It isn't the ion energy at which sputtering begins, since an ion passes on only part of its energy, and that has to be turned outwards.", "check_against_measurements": "Three thresholds in r²SCAN were checked against electron-beam damage. A threshold's largest part is the energy to free an atom, which was checked by 24 elements' cohesive energies, without zero-point or spin–orbit terms. In r²SCAN those are a mean of 0.36 eV (6%) off, and the differences between elements 0.51 eV (25%), of which 94% have the right sign. The three thresholds meet the marks that were set beforehand, but those differences miss theirs, of 20%, so a comparison between elemental solids is rough. Si's own cohesive energy is 4.67 eV, 0.2% over its sublimation enthalpy at 298 K (CODATA, 1989). Its bonds to other elements weren't checked.", "slab": "H₂₀Si₅₆, over 118 Å². The slab was cut from the bulk crystal, with 7 atomic layers and an H-capped back. The lowest 2 layers and their H are held. Of the surface before its modification: The p(2×2) buckling stands in for the real face's closely related c(4×2). The modified layer is the lowest, in r²SCAN+rVV10 in our DFT code, of those that learned potentials proposed after 5,730 trial structures. A plasma leaves a layer that is less ordered, and often thicker. Its lattice is r²SCAN+rVV10's, from our DFT code. Its free atoms were relaxed in r²SCAN in VASP, to a largest force of 0.03 eV/Å.", "threshold_in_r²SCAN": {"eV": 9.47, "between_eV": [9.282, 9.649], "found": "as the middle of those two kicks, to within 1.9%", "the_Si_leaves_just_above_it_as": "SiH", "ratio_to_the_frozen_removal_energy": 1.36, "note": "After a kick of 9.282 eV, SiH turns back, with any bonds to the slab stretched far or broken. It then still has 1.0 eV of sideways motion, and wasn't followed further, so it might bounce off, and a kick under this threshold remove it in the end."}, "the_kicked_atoms": {"about": "In r²SCAN, before the kick. Bonds are judged by distance, up to 1.25 times the covalent radii's sum, but none is counted between a compound's cations, and only one for an H on a non-metal. Bader's charges scatter by about 0.1 e between like atoms, and divide a bond between the host's own atoms unreliably.", "kicked_mass_Da": 29.1, "depth_of_the_Si_under_the_highest_atom_Å": 1.39, "bonds_to_the_rest_Å": {"Si–Si": [2.36, 2.36, 2.4]}, "bonds_within_the_group_Å": {"Si–H": [1.49]}, "Bader_charges_e": {"the_kicked_Si": 0.71, "the_whole_group": 0.1, "mean_of_the_atoms_that_hold_it": {"Si": 0.19}}, "the_slab's_gap_on_these_k_points_eV": 0.79}, "frozen_removal_energy": {"about": "The energy to take the kicked atoms far away with every atom frozen, theirs and the slab's, as single points on the r²SCAN structure. The slab and the free atoms are each neutral, and each the lowest that a few starting spins led to. The other methods start from r²SCAN's electronic states, and only rVV10 has long-range dispersion. Nothing relaxes, so it's more than a desorption energy.", "eV": {"r²SCAN": 6.95, "r²SCAN+rVV10": 7.1, "PBEsol": 6.98, "RPBE": 6.24, "HSE06": 7.05}, "the_methods": "agree that it costs energy", "spread_eV": 0.86, "spread_%_of_r²SCAN's": 12.4, "moments_in_r²SCAN_μB": {"free SiH": 1, "the slab that is left": 0.99}}, "trials_in_r²SCAN": [{"kick_eV": 9.282, "outcome": "the Si turned back, while still moving fast sideways", "after_fs": 180, "steps_calculated": 158, "highest_rise_of_the_group's_centre_Å": 4.26, "gained_by_changes_of_spin_state_eV": 0.03, "drift_of_the_total_energy_%_of_the_kick": -0.2}, {"kick_eV": 9.649, "outcome": "SiH leaves", "after_fs": 126, "steps_calculated": 102, "highest_rise_of_the_group's_centre_Å": 4.72, "kinetic_energy_along_the_normal_eV": 0.63, "binding_that_remains_eV": 0.13, "spare_eV": 0.51, "gained_by_changes_of_spin_state_eV": 0.03, "drift_of_the_total_energy_%_of_the_kick": -0.1}, {"kick_eV": 10.03, "outcome": "SiH leaves", "after_fs": 98, "steps_calculated": 72, "highest_rise_of_the_group's_centre_Å": 4.38, "kinetic_energy_along_the_normal_eV": 1.43, "binding_that_remains_eV": 0.12, "spare_eV": 1.3, "gained_by_changes_of_spin_state_eV": 0.03, "drift_of_the_total_energy_%_of_the_kick": 0.0}], "the_slowest_flight_that_left": {"about": "In r²SCAN, after the kick of 9.649 eV. The rise, the kinetic energy and the pull are along the normal, for the centre of mass of the kicked atoms with any ligands that hung on them, less any that have broken away. Their moment is that within the PAW spheres, which hold only part of it.", "columns": ["fs", "rise_Å", "kinetic_energy_eV", "the_cell's_potential_energy_eV", "pull_back_eV_per_Å", "moment_μB"], "rows": [[6.85, 0.54, 8.58, 1.05, 3.57, 0.0], [14.2, 1.05, 6.36, 3.11, 4.68, 0.0], [22.88, 1.56, 4.14, 5.06, 3.5, 0.04], [32.7, 2.03, 2.92, 6.1, 1.79, 0.02], [44.52, 2.51, 2.17, 6.14, 1.5, 0.01], [59.79, 3.04, 1.49, 6.67, 0.92, 0.0], [76.25, 3.52, 1.18, 7.32, 0.45, 0.2], [94.46, 4.01, 0.97, 7.32, 0.51, 0.22], [115.8, 4.51, 0.69, 7.42, 0.41, 0.24]], "hardest_pull_eV_per_Å": 4.69, "at_a_rise_of_Å": 1.14, "as_SiH_comes_clear": {"angle_from_the_normal_deg": 44, "kinetic_energy_of_its_sideways_motion_eV": 0.6, "kinetic_energy_of_its_rotation_and_vibration_eV": 0.29, "kinetic_energy_of_the_slab_eV": 0.66, "largest_move_of_an_atom_of_the_slab_Å": 1.45}}, "tests_of_the_method": {"The frozen removal energy in r²SCAN on a Γ-centred 3×3 mesh": {"eV": 6.95, "difference_eV": 0.0, "difference_%": 0.0}}, "structure": {"about": "In Å, with atoms counted from 0.", "cell": [[10.872, 0.0, 0.0], [0.0, 10.872, 0.0], [0.0, 0.0, 24.3]], "symbols": ["Si", "Si", "Si", "Si", "Si", "Si", "Si", "Si", "Si", "Si", "Si", "Si", "Si", "Si", "Si", "Si", "H", "H", "H", "H", "H", "H", "H", "H", "H", "H", "H", "H", "H", "H", "H", "H", "Si", "Si", "Si", "Si", "Si", "Si", "Si", "Si", "Si", "Si", "Si", "Si", "Si", "Si", "Si", "Si", "Si", "Si", "Si", "Si", "Si", "Si", "Si", "Si", "Si", "Si", "Si", "Si", "Si", "Si", "Si", "Si", "Si", "Si", "Si", "Si", "Si", "Si", "Si", "Si", "H", "H", "H", "H"], "positions": [[5.436, 5.436, 2.928], [8.154, 8.154, 2.928], [5.436, 0.0, 2.928], [8.154, 2.718, 2.928], [0.0, 5.436, 2.928], [2.718, 8.154, 2.928], [0.0, 0.0, 2.928], [2.718, 2.718, 2.928], [9.513, 6.795, 4.287], [1.359, 9.513, 4.287], [9.513, 1.359, 4.287], [1.359, 4.077, 4.287], [4.077, 6.795, 4.287], [6.795, 9.513, 4.287], [4.077, 1.359, 4.287], [6.795, 4.077, 4.287], [4.622, 4.638, 2.007], [6.25, 6.233, 2.007], [7.356, 7.339, 2.007], [8.951, 8.968, 2.007], [4.644, 10.056, 2.0], [6.227, 0.815, 2.0], [7.338, 1.927, 2.0], [8.969, 3.509, 2.0], [0.791, 6.251, 2.0], [10.08, 4.62, 2.0], [3.533, 8.945, 2.0], [1.903, 7.362, 2.0], [0.814, 0.798, 2.007], [10.057, 10.074, 2.007], [1.92, 1.904, 2.007], [3.515, 3.532, 2.007], [8.173, 5.417, 5.644], [0.032, 8.116, 5.641], [8.134, 0.019, 5.644], [10.832, 2.755, 5.645], [2.706, 5.445, 5.647], [5.404, 8.192, 5.641], [2.729, 10.862, 5.646], [5.475, 2.681, 5.645], [1.364, 6.774, 7.087], [4.072, 9.534, 7.087], [1.338, 1.373, 6.916], [4.098, 4.064, 6.918], [6.793, 6.812, 6.902], [9.515, 9.495, 6.902], [6.812, 1.355, 7.102], [9.495, 4.081, 7.102], [0.0, 5.429, 8.503], [2.718, 8.154, 8.468], [-0.033, 0.014, 8.221], [2.717, 2.719, 8.247], [5.47, 5.424, 8.222], [8.154, 8.154, 8.229], [5.435, 10.877, 8.503], [8.154, 2.718, 8.526], [4.177, 6.747, 9.711], [6.875, 9.434, 9.729], [4.089, 1.511, 9.778], [6.675, 4.128, 9.759], [9.432, 6.873, 9.729], [1.259, 9.561, 9.71], [9.632, 1.308, 9.759], [1.346, 3.924, 9.78], [3.42, 4.688, 10.499], [5.971, 7.632, 10.955], [2.012, 0.75, 10.498], [5.029, 3.167, 11.192], [7.656, 5.916, 10.947], [10.336, 8.676, 10.954], [8.651, 10.391, 10.947], [0.404, 2.27, 11.196], [8.037, 5.566, 12.347], [5.557, 8.009, 12.338], [10.752, 8.297, 12.336], [8.272, 10.741, 12.347]], "held_atoms": [0, 1, 2, 3, 4, 5, 6, 7, 8, 9, 10, 11, 12, 13, 14, 15, 16, 17, 18, 19, 20, 21, 22, 23, 24, 25, 26, 27, 28, 29, 30, 31], "kicked_atoms": [65, 73], "direction_of_the_kick": [0, 0, 1], "moves_of_over_0.2_Å_by_the_end_of_the_trial_at_9.649_eV": {"Si 43": [0.07, 0.09, 0.17], "Si 48": [-0.12, 0.05, 0.16], "Si 52": [0.08, 0.08, 0.33], "Si 53": [-0.09, -0.16, 0.23], "Si 55": [-0.04, 0.1, 0.17], "Si 56": [0.28, 0.44, 0.22], "Si 57": [-0.28, -0.1, 0.08], "Si 59": [0.14, 0.16, 0.34], "Si 60": [-0.09, -0.03, 0.27], "Si 64": [0.04, 0.4, 0.04], "Si 65": [1.05, -1.19, 4.74], "Si 67": [-0.14, 0.17, -0.18], "Si 68": [0.46, -0.33, 0.66], "Si 70": [-0.18, -0.11, 0.03], "H 72": [1.1, -0.94, -0.18], "H 73": [0.21, -1.07, 4.1]}}, "run_times": ["r²SCAN relaxation in VASP (76 atoms): 273 s on 32 vCPUs (Intel Xeon).", "single point in VASP (r²SCAN), 6 runs (74 to 76 atoms): 54 to 567 s each on 32 vCPUs (AMD EPYC, Intel Xeon).", "single points of a free atom or molecule in VASP, in several spin states (r²SCAN), 3 runs (2 atoms): 45 to 65 s each on 16 vCPUs (AMD EPYC, Intel Xeon).", "a leg of a r²SCAN trajectory in VASP, 8 runs (76 atoms): 1,962 to 4,800 s each on 32 vCPUs (AMD EPYC, Intel Xeon).", "single points in VASP (r²SCAN, r²SCAN+rVV10, PBEsol, RPBE), 2 runs (74 to 76 atoms): 133 to 227 s each on 32 vCPUs (Intel Xeon).", "single points of a free atom or molecule in VASP, in several spin states (r²SCAN, r²SCAN+rVV10, PBEsol, RPBE) (2 atoms): 42 s on 16 vCPUs (AMD EPYC).", "r²SCAN single point in VASP, with Bader's charges by critic2 (76 atoms): 61 s on 32 vCPUs (Intel Xeon).", "single points in VASP (r²SCAN, HSE06), 2 runs (74 to 76 atoms): 324 to 1,431 s each on 32 vCPUs (AMD EPYC, Intel Xeon).", "single points of a free atom or molecule in VASP, in several spin states (r²SCAN, HSE06) (2 atoms): 54 s on 16 vCPUs (Intel Xeon)."]}